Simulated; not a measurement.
{"formula": "PdPtZn", "space_group": "Cm", "property": "orbital make-up of the electronic states", "method": {"name": "r²SCAN, with Löwdin's projections of the states", "program": "our DFT code", "known_error": "In our tests on 61 crystals, our DFT code and VASP agreed within 0.05 eV on a centre and 1 point on a share nine times in ten, but another choice of orbitals often changes a share by 10 to 60% of itself, and typically moves a centre by 0.1 eV, or by 0.3 for an early metal's d and 0.7 for a metal's p."}, "notes": ["Our DFT code projects the states on free atoms' orbitals, made orthogonal by Löwdin's method, and our own script averages over energy, so counts and shares are approximate.", "A shell's centre is the mean energy of the middle 80% of its filled states, over all its element's atoms, and its marks are the means around their 10% and 90% points. Its count includes its share of the bonds, so a formally empty shell has one too.", "In our tests against measurement (in arXiv:1505.05245 and arXiv:2007.11150), r²SCAN put the d states of Zn and Cd 1.6 to 3.2 eV too high.", "Energies are from the Fermi level, and states are counted down to −12 eV, or −17 for Zn 3d. A shell may have gaps between its marks, so its centre is a mean and needn't be a level. Weight in a distant band can pull a mark far out, and the centre too.", "Densities of states are of both spins, and are converged to about 5%, except beside narrow peaks and in dips. Those at the Fermi level are averaged over about 0.1 eV, so beside a steep edge they take in its tail.", "The rest of the states lies in shells that aren't named, such as most elements' outer s, or in no orbital, as between the atoms. Most metals' empty p shells aren't projected on, so their neighbours' counts and shares take in part of that weight.", "These states are calculated without spin–orbit coupling, which would split Pt 5d."], "caution": "The crystal's structure or ground state is in some doubt; see the notes after the results.", "values": {"filled_shells": {"Pd 4d": {"electrons_per_atom": 9.5, "centre_eV": -2.79, "lower_mark_eV": -5.1, "upper_mark_eV": -1.0}, "Pt 5d": {"electrons_per_atom": 9.2, "centre_eV": -3.15, "lower_mark_eV": -5.7, "upper_mark_eV": -1.0}, "Zn 3d": {"electrons_per_atom": 10.0, "centre_eV": -7.23, "lower_mark_eV": -7.6, "upper_mark_eV": -6.2}}, "states_at_the_fermi_level_per_eV_per_atom": 0.47, "mean_states_per_eV_per_atom_in_ranges_from_the_fermi_level": {"−1.5 to 0 eV": 0.95, "−0.3 to 0 eV": 0.46, "0 to 0.3 eV": 0.44, "0 to 1.5 eV": 0.31}, "shares_at_the_fermi_level_percent": {"Pt 5d": 40, "Pd 4d": 30, "Zn 3d": 1, "the rest": 30}, "states_at_the_fermi_level_per_eV_per_atom_of_its_element": {"Pd 4d": 0.43, "Pt 5d": 0.56, "Zn 3d": 0.01}}, "structure": {"cell": {"a": 13.608, "b": 2.831, "c": 4.622, "beta": 103.31}, "sites": [["Pd", "2a", 0, 0, 0], ["Pd", "2a", 0.3216, 0, 0.0356], ["Pt", "2a", 0.1441, 0, 0.5697], ["Pt", "2a", 0.8226, 0, 0.541], ["Zn", "2a", 0.4804, 0, 0.4917], ["Zn", "2a", 0.663, 0, 0.0782]], "relaxed_in": "r²SCAN", "starting_structure": "a calculated one from the Alexandria database"}, "ground_state": {"method": "r²SCAN", "program": "our DFT code", "energy_above_hull_meV_per_atom": 14, "magnetic_order": "none"}, "notes_on_the_results": {"notes": ["Within 1.5 eV of the Fermi level the density of states, per eV and atom and averaged over about 0.1 eV, is highest (1.60) at −1.25 eV. Within 1.5 eV of the Fermi level it is lowest (0.27) at +1.35 eV.", "The remaining notes are on the crystal's structure and ground state.", "Another structure of this formula, one from OQMD in space group Pm, lies 6 meV per atom below the crystal."]}, "run_times": {"this_property": ["Our DFT code, r²SCAN single point with density of states (6 atoms, 1,352 k-points, 8,640-point k-mesh for the density of states): 3.3 min on 16 vCPUs (Intel Xeon)."]}}